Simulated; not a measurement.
{"formula": "KAgBiCl6", "space_group": "C2", "property": "band gap", "method": {"name": "HSE06, without phonons or spin–orbit coupling, but for the values that name the coupling", "program": "dft", "known_error": "We have no test on such magnets, and in our tests on 44 magnetic insulators of 3d metals HSE06 missed the measured gap by 0.7 eV on average."}, "notes": ["Whether the gap is direct is judged in the zone of the magnetic cell, which is twice as large as the crystal's primitive cell and folds its bands.", "That is with the moments along c, and is only an estimate, since a magnet's band edges may be other states in the two methods.", "The remaining notes are on the crystal's structure and ground state.", "r²SCAN+rVV10 can choose the wrong magnetic order, or give one to a crystal that really has none."], "structure": {"cell": {"a": 7.134, "b": 11.601, "c": 6.555, "beta": 93.84}, "sites": [["K", "2a", 0, 0, 0], ["Ag", "2b", 0, 0.3234, 0.5], ["Bi", "2b", 0, 0.6651, 0.5], ["Cl", "4c", 0.1258, 0.4735, 0.7378], ["Cl", "4c", 0.177, 0.8064, 0.755], ["Cl", "4c", 0.1769, 0.1741, 0.7066]], "relaxed_in": "r²SCAN+rVV10", "starting_structure": "a calculated one from the Alexandria database"}, "values": {"band_gap_eV": 1.49, "gap_type": "indirect", "least_direct_gap_eV": 1.53, "band_gap_with_spin_orbit_eV": 1.48, "sizes_of_the_largest_moments_within_atomic_spheres_μB": {"Ag": 0.43, "Cl": 0.13}}, "ground_state": {"method": "r²SCAN+rVV10", "program": "dft", "energy_above_hull_meV_per_atom": 47, "band_gap_eV": 0.65, "band_gap_with_spin_orbit_eV": 0.64, "magnetic_order": "antiferromagnetic"}, "notes_on_the_results": {"notes": ["The gap with spin–orbit coupling is HSE06's, less the 0.01 eV that the coupling takes from the gap in r²SCAN+rVV10 on this structure.", "The coupling changes the ground state's gap by at most a third, and on average narrows its direct gaps by under a third of the least one, so the bands are taken not to be inverted by it."]}, "run_times": {"this_property": ["HSE06 single point with band energies (18 atoms, 20 k-points, bands at 10 k-points, spin-polarised): 90 s on 32 vCPUs (Intel Xeon)."]}}